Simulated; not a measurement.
{"material": "amorphous Ta₆₄Si₁₈Hf₁₂Ti₆ oxide", "family": "amorphous high-κ oxides", "design": {"base": "Ta", "second": "Hf", "second_percent": 12, "third": "Ti", "third_percent": 6, "fourth": "Si", "fourth_percent": 18, "nitrogen": 0}, "nominal_atomic_percent": {"Hf": 3.61, "O": 69.88, "Si": 5.42, "Ta": 19.28, "Ti": 1.81}, "method": "The learned potential PET-MAD-S 1.6 cooled 6 melts of about 102 atoms (starting temperature 4200 to 4500 K) at 92 to 99 K/ps, with its pressure corrected to DFT's, to 45% of their starting temperature, and then to 300 K in a few ps. r²SCAN+rVV10 then relaxed each glass's atoms and volume at 0 K. Springs kept the hot anions from pairing. So fast a quench leaves more disorder than a real glass has, and the composition may really crystallise or unmix. VASP then calculated the cells in r²SCAN+rVV10 at one k-point, without spin. A cell counts as relaxed if no force is over 0.15 eV/Å. A learned potential proposes how the ions follow a strain or a field, and directions in which it slides are pinned. That can leave one cell's modulus a fifth too high. The moduli are Voigt's averages, an upper bound. Neighbours are counted within 1.32 times the cation's usual distance to its three nearest anions, and their means are over the cations. The mean bond length averages each kind of bond's median. The formation energy is from the elements' crystals and molecules, whose runs had their own cutoff and k-meshes, with no correction. The electrons' responses are plain r²SCAN's. The spectrum is of independent electrons on a finer mesh, with the empty bands raised by HSE06's shift. Tauc's line is fitted where α is 30,000 to 200,000 per cm, and no gap is given where it ends well below the cells' lowest transitions. The index is at 633 nm, from ε∞ in a finite field, with that spectrum's dispersion.", "check_against_measurements": {"summary": "Against measurements on dense films and bulk glasses of oxides and oxynitrides, this method's mean error, and its root-mean-square error in a change, were: density 1% low and 5% (45 cases); Young's modulus 18% low and 21% (29 cases); index 1% high and 3% (34 cases); dielectric constant κ 3% low and 37% (76 cases); Tauc gap 13% low and 23% (31 cases, and 1 with no value). Over amorphous materials of all sorts, they were 1% high and 2% for 50 bond lengths, and 1% high and 13% for 53 coordination numbers. No formation energy or thermal conductivity was compared.", "properties": {"density": {"bar": "met", "least_change_taken_as_resolved": "12%"}, "Young's modulus": {"bar": "missed, with an error in a change of 21% (23% among films), against a bar of 11% and 64% for predicting no change", "least_change_taken_as_resolved": "26%"}, "refractive index": {"bar": "missed, with an error in a change of 4.1% among films, against a bar of 3.5% and 19% for predicting no change", "least_change_taken_as_resolved": "7%"}, "dielectric constant κ": {"bar": "missed, with an error in a change of 37% (45% among films), against a bar of 15% and 90% for predicting no change", "least_change_taken_as_resolved": "57%"}, "Tauc gap": {"bar": "missed, with an error in a change of 23%, against a bar of 9% and 39% for predicting no change", "least_change_taken_as_resolved": "26%"}, "mean bond length": {"bar": "missed, with an error in a change of 2.7% among films, against a bar of 2% and 22% for predicting no change", "least_change_taken_as_resolved": "4%"}, "mean coordination number": {"bar": "missed, with an error in a change of 13% (15% among films), against a bar of 10% and 69% for predicting no change", "least_change_taken_as_resolved": "17%"}}}, "density_g_per_cm3": {"mean": 6.438, "standard_error": 0.075, "cells": 6}, "youngs_modulus_gpa": {"mean": 87.859, "standard_error": 2.81, "cells": 6}, "refractive_index": {"mean": 1.985, "standard_error": 0.017, "cells": 4}, "static_dielectric_constant": {"mean": 14.137, "standard_error": 0.829, "cells": 4}, "tauc_gap_ev": {"mean": 4.788, "standard_error": 0.043, "cells": 4}, "mean_coordination": {"mean": 5.353, "standard_error": 0.048, "cells": 6}, "mean_bond_length_angstrom": {"mean": 1.925, "standard_error": 0.006, "cells": 6}, "formation_energy_ev_per_atom": {"mean": -3.087, "standard_error": 0.007, "cells": 6}, "reuss_lower_bound_on_youngs_modulus_gpa": 72.16, "neighbours": {"Hf": {"O": {"number": 6.091, "median_distance_angstrom": 2.091}}, "O": {"Hf": {"number": 0.314, "median_distance_angstrom": 2.091}, "Si": {"number": 0.309, "median_distance_angstrom": 1.625}, "Ta": {"number": 1.557, "median_distance_angstrom": 1.954}, "Ti": {"number": 0.126, "median_distance_angstrom": 1.888}}, "Si": {"O": {"number": 4.0, "median_distance_angstrom": 1.625}}, "Ta": {"O": {"number": 5.636, "median_distance_angstrom": 1.954}}, "Ti": {"O": {"number": 4.909, "median_distance_angstrom": 1.888}}}, "spectrum": {"note": "Near and below the gap it includes the defect states that so fast a quench leaves.", "photon_energy_ev": [3.8, 4.3, 4.8, 5.3, 5.8, 6.3, 6.8, 7.3, 7.8], "epsilon_2": [0.0, 0.0, 0.033, 0.637, 2.105, 3.792, 4.495, 4.557, 4.274]}, "notes_on_the_results": {"remarks": ["HSE06's highest filled and lowest empty levels at Γ, which may be a defect's, lie 4.72, 4.75, 5.00, 4.73 eV apart in the cells. It puts the six levels on each side of the gap 1.12 eV further apart, on average, than r²SCAN does.", "Tauc's line is fitted to the cells' mean r²SCAN spectrum of independent electrons, raised by that much, where α is 30,000 to 200,000 cm⁻¹. α first reaches 10,000 cm⁻¹ at 4.95 eV and 100,000 cm⁻¹ at 5.45 eV.", "The cells' own indices are 2.029, 1.987, 1.945, 1.977, and those cells' mean density is 6.510 g/cm³."]}, "run_times": ["melt and quench on the learned potential PET-MAD-S 1.6 (with VASP's single points, to correct its pressure), 6 runs (96 to 103 atoms): 5,607 to 11,874 s each on 4 vCPUs (AMD EPYC, Intel Xeon).", "r²SCAN+rVV10 relaxation in VASP, 6 runs (96 to 103 atoms): 792 to 3,011 s each on 16 vCPUs (AMD EPYC, Intel Xeon).", "r²SCAN response to a field in VASP, 4 runs (96 to 103 atoms): 2,126 to 3,238 s each on 16 vCPUs (AMD EPYC).", "r²SCAN+rVV10 force constants in VASP, 4 runs (96 to 103 atoms): 618 to 913 s each on 16 vCPUs (AMD EPYC, Intel Xeon).", "r²SCAN+rVV10 elastic constants in VASP, 6 runs (96 to 103 atoms): 1,070 to 2,838 s each on 16 vCPUs (AMD EPYC, Intel Xeon).", "HSE06 levels in VASP, 4 runs (96 to 103 atoms): 243 to 475 s each on 16 vCPUs (AMD EPYC).", "r²SCAN optical spectrum in VASP, 4 runs (96 to 103 atoms): 572 to 997 s each on 16 vCPUs (AMD EPYC).", "r²SCAN response to a field in VASP (again, by damped steps, as the Born charges had missed their sum rule) (103 atoms): 5,249 s on 16 vCPUs (AMD EPYC)."]}